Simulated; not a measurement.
{"formula": "La2PdCu3As4", "space_group": "P-4m2", "property": "relaxed structure and formation energy", "method": {"name": "r²SCAN", "program": "dft", "known_error": "On compounds other than oxides and halides in our tests, it missed measured formation enthalpies by 0.06 eV per atom and volumes by 1.6% on average. Its competing phases and elements may have used any of our builds. Put on one zero, their energies agreed within 0.13 meV per atom in nine of ten, but about one magnetic run in fifty ended in another state."}, "notes": ["A learned potential took the relaxation's first steps, and DFT finished it. No distortion of lower symmetry was looked for, except any that an order of spins or orbitals brings, so the crystal may be unstable against one.", "The hull is built from a list of measured and predicted phases of these elements, in the same method. Most of those were relaxed by a learned potential and then loosely by DFT, which in a few left the potential's cell as it was.", "In our tests the cohesive energies of 22 transition metals missed by 0.4 eV per atom on average, and a compound carries its elements' errors in proportion.", "The states at the Fermi level are averaged over about 0.1 eV.", "A label such as Cu1 counts that element's sites, in the structure's order.", "Our list of phases has no other structure of this formula, so none was compared."], "values": {"formation_energy_eV_per_atom": -0.819, "energy_above_hull_meV_per_atom": 35, "cohesive_energy_eV_per_atom": 4.33, "band_gap_eV": 0.0, "states_at_fermi_level_per_eV_per_atom": 0.28, "unenhanced_sommerfeld_coefficient_mJ_per_K2_per_mol_of_atoms": 0.66, "density_g_per_cm3": 7.77, "volume_Å3_per_atom": 18.7, "magnetic_order": "none", "dimensions_of_bonding": 3, "is_polar": false, "nearest_neighbours_Å": {"Cu–As": 2.39, "Pd–As": 2.57, "La–As": 3.27}, "neighbours": {"La": "8 As (4 at 3.27 and 4 at 3.30 Å), 2 Pd at 3.27 Å and 6 Cu (2 at 3.27 and 4 at 3.35 Å) [1 more As at 3.79 Å]", "Pd": "4 As at 2.57 Å, 4 Cu at 3.08 Å and 4 La at 3.27 Å [PdAs₄ tetrahedron, angles 106 to 116°]", "Cu1": "4 As at 2.57 Å, 4 Pd at 3.08 Å and 4 La at 3.27 Å [CuAs₄ tetrahedron, angles 106 to 116°]", "Cu2": "5 As (1 at 2.39 and 4 at 2.48 Å) and 4 La at 3.35 Å [distorted CuAs₅ square pyramid]", "As1 and As2": "4 Cu at 2.48 Å and 4 La at 3.30 Å", "As3": "3 Cu (1 at 2.39 and 2 at 2.57 Å), 2 Pd at 2.57 Å and 4 La at 3.27 Å"}, "shortest_distances_of_other_pairs_Å": {"Cu–Cu": 3.87}, "lowest_mixture_of_other_formulas": [{"formula": "LaCu2As2", "space_group": "Pnma", "share_of_atoms": 0.75, "formation_energy_eV_per_atom": -0.802, "structure_is_by_analogy": true}, {"formula": "LaPd2As2", "space_group": "P4/nmm", "share_of_atoms": 0.25, "formation_energy_eV_per_atom": -1.013, "structure_is_by_analogy": true}], "energy_above_that_mixture_meV_per_atom": 35}, "structure": {"cell": {"a": 4.361, "c": 9.833}, "sites": [["La", "2g", 0, 0.5, 0.2477], ["Pd", "1a", 0, 0, 0], ["Cu", "1b", 0.5, 0.5, 0], ["Cu", "2g", 0, 0.5, 0.6192], ["As", "1c", 0.5, 0.5, 0.5], ["As", "1d", 0, 0, 0.5], ["As", "2g", 0, 0.5, 0.8623]], "relaxed_in": "r²SCAN", "before_relaxation": {"source": "a calculated one from the Alexandria database", "space_group": "P-4m2", "cell": {"a": 4.347, "c": 10.047}, "sites": [["La", "2g", 0, 0.5, 0.2459], ["Pd", "1a", 0, 0, 0], ["Cu", "1b", 0.5, 0.5, 0], ["Cu", "2g", 0, 0.5, 0.6228], ["As", "1c", 0.5, 0.5, 0.5], ["As", "1d", 0, 0, 0.5], ["As", "2g", 0, 0.5, 0.8617]]}}, "notes_on_the_results": {"notes": ["Through its 8 As, La shares faces with 4 La and 5 Cu, edges with 4 La, 2 Pd and 2 Cu, and corners with 4 La, 4 Pd and 8 Cu. Through its 4 As, Pd shares edges with 4 La and 4 Cu, and corners with 8 La, 4 Pd (Pd–As–Pd 116°) and 4 Cu. Through its 4 As, Cu1 shares edges with 4 La and 4 Pd, and corners with 8 La and 8 Cu (Cu–As–Cu 116 to 122°). Through its 5 As, Cu2 shares faces with 5 La, edges with 4 Cu, and corners with 4 La, 2 Pd and 6 Cu (Cu–As–Cu 122 to 123°).", "The formation energy is relative to double hcp La, fcc Pd (ferromagnetic in r²SCAN, unlike the real metal; the moments lower that metal by about 10 meV per Pd atom), fcc Cu and black As (not its usual form).", "No lower state came from starting with parallel spins."]}, "run_times": {"relaxation_and_ground_state": ["The learned potential PET-MAD, first guess at the structure, which DFT may not use (10 atoms): 11 s on 4 vCPUs (AMD EPYC).", "r²SCAN single point, 5 runs (10 atoms): from 12 s (192 k-points, light settings) to 26 s (192 k-points, spin-polarised, light settings) on 4 vCPUs (AMD EPYC), summing to 98 s.", "r²SCAN relaxation (10 atoms, 196 k-points, 5 steps): 29 s on 4 vCPUs (AMD EPYC).", "r²SCAN relaxation (10 atoms, 486 k-points, 5 steps): 21 s on 16 vCPUs (AMD EPYC).", "r²SCAN single point with band energies (10 atoms, 256 k-points, bands at 126 k-points): 14 s on 16 vCPUs (AMD EPYC).", "Together these used 19 vCPU-minutes."]}}